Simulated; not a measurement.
{"formula": "NaInSi2O6", "space_group": "C2/c", "property": "lattice thermal conductivity", "of": {"temperature_K": 300}, "method": {"name": "the phonons' Boltzmann equation with three-phonon, four-phonon and isotope scattering, and wave-like tunnelling between branches, on forces from r²SCAN", "program": "The DFT code, phono3py 4.13 and FourPhonon 1.3, with our own scripts for the force constants", "known_error": "In our test of r²SCAN near 300 K on 44 crystals that are bonded in three dimensions, it lay typically 13% above single crystals' measured values and 50% above polycrystals', and one in ten was off by a factor of 2."}, "notes": ["The crystal is taken as perfectly ordered, and any mixing of its elements on one kind of site, as in a solid solution, would usually lower the conductivity, and greatly if their masses differ widely.", "The conductivity is a mean over directions, for the perfect lattice as it is at 0 K, whether or not that survives to this temperature.", "The force constants were fitted to the forces in 70 randomly displaced supercells, with Born charges found by perturbation theory with r²SCAN.", "The strongest bonds set the cubic forces' share, which says little of a loosely held atom.", "The carriers' medians are weighted by the heat that each mode carries, and that of the free path needn't be the product of the other two. These medians follow whichever modes still carry the heat, so more scattering can raise them.", "Branches are counted from the lowest at each wavevector.", "The phonons' mesh has 350 wavevectors, and a listed mode's share of the heat is that of all its equivalent wavevectors together. The modes nearest Γ also stand for the longer waves that the mesh misses, so their shares, and those of the lowest frequencies, depend on the mesh.", "Tunnelling between branches is in the conductivity, and is left out of the shares of the heat and of the medians.", "An element's sites are numbered in the order in which the structure lists them.", "Wavevectors q are in the reciprocal axes of the conventional cell.", "The remaining notes are on the crystal's structure and ground state.", "The gap in r²SCAN is typically 20 to 30% too narrow, by our tests."], "values": {"conductivity_W_per_m_K": 4.5, "conductivity_by_axis_W_per_m_K": {"a": 3.8, "b": 3.4, "c": 6.4}, "isotopically_pure_conductivity_W_per_m_K": 4.5, "conductivity_in_100_nm_grains_W_per_m_K": 3.4, "conductivity_by_axis_within_one_100_nm_grain_W_per_m_K": {"a": 2.6, "b": 2.4, "c": 5.4}, "frequency_below_which_heat_is_carried_in_100_nm_grains_cm-1": {"50%": 109, "90%": 412}, "percent_of_heat_by_the_lowest_three_branches_in_100_nm_grains": 49, "lattice_thermal_diffusivity_mm2_per_s": 1.9, "isochoric_heat_capacity_MJ_per_m3_K": 2.42, "heat_carriers": {"median_free_path_nm": 16, "median_speed_km_per_s": 3.5, "median_lifetime_ps": 4.8, "percent_of_heat_capacity_that_carries_half_the_heat": 0.93}, "frequency_below_which_heat_is_carried_cm-1": {"50%": 68, "90%": 317}, "percent_of_heat_by_frequency_cm-1": {"0 to 100": 61, "100 to 200": 17, "200 to 300": 11, "300 to 400": 3, "400 to 500": 2, "500 to 600": 2, "over 600": 4}, "percent_of_heat_by_branch": {"1": 21, "2": 22, "3": 19, "4": 1, "5": 1, "6": 1, "7 to 60": 34}, "modes_that_carry_the_most_heat": [{"branch": 3, "at": "q = (1/5, 0, 0)", "equivalent_wavevectors": 2, "frequency_cm-1": 46, "speed_km_per_s": 6.4, "lifetime_ps": 36, "percent_of_heat": 5.9}, {"branch": 1, "at": "q = (1/5, 0, 0)", "equivalent_wavevectors": 2, "frequency_cm-1": 25, "speed_km_per_s": 4.1, "lifetime_ps": 54, "percent_of_heat": 3.6}, {"branch": 3, "at": "q = (0, 1/5, 0)", "equivalent_wavevectors": 2, "frequency_cm-1": 45, "speed_km_per_s": 6.0, "lifetime_ps": 21, "percent_of_heat": 3.2}, {"branch": 1, "at": "q = (1/5, 1/5, 0)", "equivalent_wavevectors": 4, "frequency_cm-1": 31, "speed_km_per_s": 3.0, "lifetime_ps": 45, "percent_of_heat": 3.1}, {"branch": 2, "at": "q = (0, 1/5, 0)", "equivalent_wavevectors": 2, "frequency_cm-1": 30, "speed_km_per_s": 4.1, "lifetime_ps": 32, "percent_of_heat": 2.3}, {"branch": 2, "at": "q = (1/5, 0, −1/7)", "equivalent_wavevectors": 2, "frequency_cm-1": 41, "speed_km_per_s": 4.1, "lifetime_ps": 26, "percent_of_heat": 2.2}, {"branch": 3, "at": "q = (1/5, 1/5, 0)", "equivalent_wavevectors": 4, "frequency_cm-1": 67, "speed_km_per_s": 6.0, "lifetime_ps": 7.4, "percent_of_heat": 1.9}, {"branch": 2, "at": "q = (0, 1/5, 1/7)", "equivalent_wavevectors": 4, "frequency_cm-1": 45, "speed_km_per_s": 4.1, "lifetime_ps": 14, "percent_of_heat": 1.9}], "heat_capacity_weighted_anharmonic_linewidth_percent_of_frequency": 2.5, "cubic_forces_at_classical_thermal_displacements_percent_of_harmonic": 14, "four_phonon_percent_of_heat_carrying_phonons_scattering": 14, "tunnelling_percent_of_conductivity": 11}, "structure": {"cell": {"a": 9.934, "b": 9.136, "c": 5.382, "beta": 107.46}, "sites": [["Na", "4e", 0, 0.198, 0.25], ["In", "4e", 0, 0.605, 0.25], ["Si", "8f", 0.208, 0.0864, 0.7497], ["O", "8f", 0.1198, 0.4196, 0.1538], ["O", "8f", 0.1425, 0.2455, 0.6792], ["O", "8f", 0.1509, 0.011, 0.9783]], "relaxed_in": "r²SCAN", "starting_structure": "a calculated one from the Materials Project"}, "ground_state": {"method": "r²SCAN", "program": "dft", "energy_above_hull_meV_per_atom": 0, "magnetic_order": "none"}, "notes_on_the_results": {"notes": ["The conductivity would be 16% higher without four-phonon scattering, and unchanged in the relaxation-time approximation.", "Our own correction for the longest sound waves, which phono3py's mesh samples poorly, gives 13% of the conductivity.", "The grains' walls are taken to scatter every phonon. The conductivity in grains includes 0.49 W/(m K) of tunnelling, which was calculated again with the walls' scattering added to the modes' widths. The values by axis within one grain include tunnelling.", "Tunnelling isn't calculated again for the mean values without four-phonon scattering and with one isotope of each element, but is held at 0.48 W/(m K).", "By the fitted force constants, the lowest optical mode at Γ is 92 cm⁻¹, moving the atoms mostly along a, with 80% of its kinetic energy on Na; and the lowest mode of the waves that double the cell, at the zone-boundary point q = (1, 0, 0), is 54 cm⁻¹, with 34% of its kinetic energy on O (25% on O3), 28% on Na, 25% on In and 13% on Si. A mode can be low because its atoms are heavy, so these shares needn't show which atom is held most loosely.", "A separate calculation of its harmonic spectrum, by frozen waves, found no imaginary mode at its own wavevectors."]}, "run_times": {"this_property": ["Drawing of randomly displaced supercells: 2 s on 4 vCPUs (AMD EPYC).", "r²SCAN single point, 68 runs: from 5 s (80 atoms, 4 k-points) to 18 s (100 atoms, 2×2×2 k-mesh) on 16 vCPUs (AMD EPYC), summing to 12 min.", "r²SCAN single point, 6 runs: from 15 s (60 atoms, 6 k-points) to 19 s (100 atoms, 2 k-points) on 4 vCPUs (AMD EPYC), summing to 1.8 min.", "r²SCAN DFPT permittivity and Born charges with their ground state (20 atoms, 40 k-points, further k-points of its own for the field's response): 11 s on 16 vCPUs (AMD EPYC).", "phono3py and FourPhonon, phonon Boltzmann transport with three-phonon scattering and randomly sampled four-phonon processes, after a fit of force constants to given forces (20 atoms, 350 three-phonon q-points): 5.4 min on 16 vCPUs (AMD EPYC).", "Together these used 4.7 vCPU-hours."]}}